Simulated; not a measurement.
{"formula": "CsHI6", "space_group": "P-1", "property": "relaxed structure and formation energy", "method": {"name": "r²SCAN+rVV10", "program": "dft"}, "notes": ["A learned potential took the relaxation's first steps, and DFT finished it. No distortion of lower symmetry was looked for, except any that an order of spins or orbitals brings, so the crystal may be unstable against one.", "The values with spin–orbit coupling rest on a further run, with no atom moved. All the others leave it out.", "The hull is built from a list of measured and predicted phases of these elements, in the same method. Most of those were relaxed by a learned potential and then loosely by DFT, which in a few left the potential's cell as it was.", "A label such as I1 counts that element's sites, in the structure's order.", "The formation energy is relative to bcc Cs, H₂ molecules and solid I₂.", "Our list of phases has no other structure of this formula, so none was compared.", "The gap of a halide in r²SCAN+rVV10 is typically 25 to 35% too narrow, by our tests.", "With spin–orbit coupling a gap in r²SCAN+rVV10 is usually too narrow, so it needn't be nearer the real one than the gap without."], "structure": {"cell": {"a": 6.01, "b": 7.529, "c": 9.252, "alpha": 80.89, "beta": 71.71, "gamma": 66.39}, "sites": [["Cs", "1a", 0, 0, 0], ["H", "1b", 0, 0, 0.5], ["I", "2i", 0.0813, 0.1876, 0.5671], ["I", "2i", 0.2511, 0.2641, 0.2249], ["I", "2i", 0.3816, 0.3351, 0.905]], "relaxed_in": "r²SCAN+rVV10", "before_relaxation": {"source": "a calculated one from the Alexandria database", "space_group": "P-1", "cell": {"a": 7.06, "b": 7.171, "c": 9.995, "alpha": 74.38, "beta": 73.89, "gamma": 62.73}, "sites": [["Cs", "1a", 0, 0, 0], ["H", "1b", 0, 0, 0.5], ["I", "2i", 0.1358, 0.1426, 0.5508], ["I", "2i", 0.2547, 0.255, 0.2323], ["I", "2i", 0.3534, 0.3489, 0.9318]]}}, "values": {"formation_energy_eV_per_atom": -0.423, "energy_above_hull_meV_per_atom": 59, "cohesive_energy_eV_per_atom": 1.9, "band_gap_eV": 1.73, "gap_is_direct": false, "least_direct_gap_eV": 1.76, "density_g_per_cm3": 4.09, "volume_Å3_per_atom": 45.49, "magnetic_order": "none", "formation_energy_with_spin_orbit_eV_per_atom": -0.415, "band_gap_with_spin_orbit_eV": 1.57, "least_direct_gap_with_spin_orbit_eV": 1.63, "dimensions_of_bonding": 3, "is_polar": false, "nearest_neighbours_Å": {"H–I": 1.91, "I–I": 2.84, "Cs–I": 3.85}, "neighbours": {"Cs": "12 I (10 at 3.85 to 4.10 and 2 at 4.69 Å) [distorted CsI₁₂ cuboctahedron; 2 more I at 5.38 Å]", "H": "2 I at 1.91 Å (180° apart)", "I1": "1 H at 1.91 Å, 1 I at 3.04 Å and 1 Cs at 3.98 Å", "I2": "2 I at 2.84 and 3.04 Å (177° apart) and 2 Cs at 4.03 and 4.10 Å", "I3": "1 I at 2.84 Å and 3 Cs (1 at 3.85, 1 at 3.88 and 1 at 4.69 Å)"}, "lowest_mixture_of_other_formulas": [{"formula": "CsI4", "space_group": "P2_1/c", "share_of_atoms": 0.625, "formation_energy_eV_per_atom": -0.77, "structure_is_from": "the Materials Project"}, {"formula": "I2", "share_of_atoms": 0.25}, {"formula": "H2", "space_group": "I4/mmm", "share_of_atoms": 0.125, "formation_energy_eV_per_atom": -0.004, "structure_is_from": "the Materials Project"}], "energy_above_that_mixture_meV_per_atom": 59}, "notes_on_the_results": {"notes": ["The strongest bonds, judged by their lengths, form a three-dimensional network, which would be layers without the Cs–I bonds of 4.69 Å or more.", "No moments survive from a start with parallel spins.", "The band gap is indirect, from a point near k = (0.2, 0.16, 0.07) to the zone-boundary point k = (0.5, 0.5, 0). The least direct gap lies at the zone-boundary point k = (0.5, 0.5, 0). Here k is in the reciprocal axes of the conventional cell."], "on_the_method": {"known_error": "On compounds with a large volume per atom in our tests, it missed measured formation enthalpies by 0.06 eV per atom and volumes by 1.7% on average. Its competing phases and elements may have used any of our builds. Put on one zero, their energies agreed within 0.13 meV per atom in nine of ten, but about one magnetic run in fifty ended in another state."}}, "run_times": {"relaxation_and_ground_state": ["The learned potential PET-MAD, first guess at the structure, which DFT may not use (8 atoms): 10 s on 4 vCPUs (Intel Xeon).", "r²SCAN+rVV10 single point (8 atoms, 32 k-points, spin-polarised): 10 s on 16 vCPUs (Intel Xeon).", "r²SCAN+rVV10 single point (8 atoms, 24 k-points): 8 s on 4 vCPUs (Intel Xeon).", "r²SCAN+rVV10 relaxation, 3 runs (8 atoms): from 8 s (32 k-points, 2 steps) to 53 s (32 k-points, 17 steps) on 16 vCPUs (Intel Xeon), summing to 84 s.", "r²SCAN+rVV10 single point with band energies, 2 runs (8 atoms, 32 k-points): 10 s (bands at 61 k-points) and 16 s (bands at 130 k-points) on 16 vCPUs (Intel Xeon).", "r²SCAN+rVV10 single point with band energies (8 atoms, 32 k-points, bands at 15 k-points): 16 s on 4 vCPUs (Intel Xeon).", "r²SCAN+rVV10+SOC single point with band energies, 2 runs (8 atoms, 24 k-points): 18 s (bands at 15 k-points) and 49 s (with a search for the band edges over many further k-points) on 16 vCPUs (Intel Xeon).", "Together these used 52 vCPU-minutes."]}}